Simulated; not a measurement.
{"formula": "Y2AgAl3", "space_group": "Fmmm", "property": "electric field gradients and quadrupole couplings", "method": {"name": "r²SCAN", "program": "dft", "known_error": "In our tests on 74 crystals, 83 quadrupole couplings of various elements lay typically 10% from the measured ones, and within 25% four times in five, though small ones can be far off."}, "notes": ["The gradients are for atoms at rest. Vzz is the tensor's principal value of largest size. A coupling is the size of eQVzz/h, for the isotope's tabulated quadrupole moment Q (Stone, IAEA, INDC(NDS)-0833, 2021). A site's number counts its element's sites in the structure's order."], "caution": "Some of these results are doubtful; see the notes after them.", "values": {"sites": {"Y1": {"Vzz_1e21_V_per_m2": -4.02, "asymmetry": 0.13}, "Y2": {"Vzz_1e21_V_per_m2": -4.3, "asymmetry": 0.17}, "Ag": {"Vzz_1e21_V_per_m2": 9.56, "asymmetry": 0.02}, "Al1": {"Vzz_1e21_V_per_m2": 2.27, "asymmetry": 0.17, "Vzz_axis": "along a", "isotope": "27Al", "quadrupole_coupling_size_MHz": 8.05, "highest_NQR_line_MHz": 2.4}, "Al2": {"Vzz_1e21_V_per_m2": 2.51, "asymmetry": 0.18, "Vzz_axis": "along a", "isotope": "27Al", "quadrupole_coupling_size_MHz": 8.9, "highest_NQR_line_MHz": 2.65}}}, "structure": {"cell": {"a": 7.22, "b": 9.078, "c": 15.769}, "sites": [["Y", "8f", 0.25, 0.25, 0.25], ["Y", "8g", 0.2475, 0, 0], ["Ag", "8i", 0, 0, 0.168], ["Al", "8i", 0, 0, 0.3343], ["Al", "16m", 0, 0.2497, 0.0833]], "relaxed_in": "r²SCAN", "starting_structure": "a calculated one from the Alexandria database"}, "ground_state": {"method": "r²SCAN", "program": "dft", "energy_above_hull_meV_per_atom": 30, "magnetic_order": "none"}, "notes_on_the_results": {"notes": ["By Löwdin's projections, Al1's p orbital along the axis of Vzz holds 0.84 electrons, and the two across it 0.86 each on average; Al2's p orbital along the axis of Vzz holds 0.75 electrons, and the two across it 0.85 each on average. These counts move charge from anions to cations, so they compare only between sites with like neighbours, and to about 0.03 electron. In our tests an imbalance of under 0.2 electron followed the gradient poorly.", "At Y1, Y2 and Ag, a coarser mesh of k-points may change the gradient by up to a quarter, or by 0.04 × 10²¹ V/m² where it is small.", "The remaining notes are on the crystal's structure and ground state.", "Another structure of this formula, one from Alexandria in space group Cm, lies 9 meV per atom below the crystal."]}, "run_times": {"this_property": ["r²SCAN single point with electric field gradients, 2 runs (12 atoms): 5 s (384 k-points) and 6 s (720 k-points) on 16 vCPUs (AMD EPYC).", "r²SCAN single point (12 atoms, 384 k-points): 10 s on 16 vCPUs (AMD EPYC).", "Together these used 5.6 vCPU-minutes."]}}